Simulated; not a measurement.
{"formula": "Y2AuZn", "space_group": "Pm", "property": "orbital make-up of the electronic states", "method": {"name": "r²SCAN, with Löwdin's projections of the states", "program": "our DFT code", "known_error": "In our tests on 61 crystals, our DFT code and VASP agreed within 0.05 eV on a centre and 1 point on a share nine times in ten, but another choice of orbitals often changes a share by 10 to 60% of itself, and typically moves a centre by 0.1 eV, or by 0.3 for an early metal's d and 0.7 for a metal's p."}, "notes": ["Our DFT code projects the states on free atoms' orbitals, made orthogonal by Löwdin's method, and our own script averages over energy, so counts and shares are approximate.", "A shell's centre is the mean energy of the middle 80% of its filled states, over all its element's atoms, and its marks are the means around their 10% and 90% points. Its count includes its share of the bonds, so a formally empty shell has one too.", "In our tests against measurement (in arXiv:1505.05245 and arXiv:2007.11150), r²SCAN put the d states of Zn and Cd 1.6 to 3.2 eV too high.", "Energies are from the Fermi level, and states are counted down to −12 eV, or −17 for Y 4d and Zn 3d. A shell may have gaps between its marks, so its centre is a mean and needn't be a level. Weight in a distant band can pull a mark far out, and the centre too.", "Densities of states are of both spins, and are converged to about 5%, except beside narrow peaks and in dips. Those at the Fermi level are averaged over about 0.1 eV, so beside a steep edge they take in its tail.", "The rest of the states lies in shells that aren't named, such as most elements' outer s, or in no orbital, as between the atoms. Most metals' empty p shells aren't projected on, so their neighbours' counts and shares take in part of that weight.", "The d shell of Y is wide enough to take in part of the neighbours' states, so its weight in the filled states and at the Fermi level can be too high.", "These states are calculated without spin–orbit coupling, which would split Au 5d."], "structure": {"cell": {"a": 3.748, "b": 4.588, "c": 5.617, "beta": 103.29}, "sites": [["Y", "1a", 0, 0, 0], ["Y", "1b", 0.236, 0.5, 0.5623], ["Au", "1a", 0.6829, 0, 0.435], ["Zn", "1b", 0.5533, 0.5, 0.1179]], "relaxed_in": "r²SCAN", "starting_structure": "a calculated one from the Alexandria database"}, "values": {"filled_shells": {"Y 4d": {"electrons_per_atom": 2.3, "centre_eV": -1.92, "lower_mark_eV": -5.5, "upper_mark_eV": -0.2}, "Au 5d": {"electrons_per_atom": 9.5, "centre_eV": -5.16, "lower_mark_eV": -5.7, "upper_mark_eV": -4.5}, "Zn 3d": {"electrons_per_atom": 9.9, "centre_eV": -7.33, "lower_mark_eV": -7.4, "upper_mark_eV": -7.2}}, "states_at_the_fermi_level_per_eV_per_atom": 0.68, "mean_states_per_eV_per_atom_in_ranges_from_the_fermi_level": {"−1.5 to 0 eV": 0.67, "−0.3 to 0 eV": 0.72, "0 to 0.3 eV": 0.65, "0 to 1.5 eV": 0.84}, "shares_at_the_fermi_level_percent": {"Y 4d": 66, "Au 5d": 2, "the rest": 31}, "states_at_the_fermi_level_per_eV_per_atom_of_its_element": {"Y 4d": 0.91, "Au 5d": 0.06, "Zn 3d": 0.01}}, "ground_state": {"method": "r²SCAN", "program": "our DFT code", "energy_above_hull_meV_per_atom": 20, "magnetic_order": "none"}, "notes_on_the_results": {"notes": ["Within 1.5 eV of the Fermi level the density of states, per eV and atom and averaged over about 0.1 eV, is highest (1.07) at +1.05 eV. Within 1.5 eV of the Fermi level it is lowest (0.40) at the lower end of that range."]}, "run_times": {"this_property": ["Our DFT code, r²SCAN single point with density of states (4 atoms, 560 k-points, 3,024-point k-mesh for the density of states): 24 s on 16 vCPUs (AMD EPYC)."]}}